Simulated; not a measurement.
{"formula": "NiHg4", "space_group": "Im-3m", "property": "surface energy and work function", "of": {"face": "(1 0 0)", "termination": "half a plane of Hg, with Ni at 1.52 Å beneath it as cut"}, "method": {"name": "r²SCAN on a slab", "program": "dft", "known_error": "In our r²SCAN tests, work functions were 0.2 eV too low on average and up to 0.7 (37 faces of 16 crystals), and five elements' mean surface energies within 21% of measurement; compounds' are untested."}, "notes": ["The slab has no spin, so any moment that Ni would take up at the face is left out.", "The surface stress is rough: in our test on one face of a metal, it went from 0.8 to 1.9 N/m with the mesh and the thickness.", "The cut leaves half of one plane on each side, and a face that ends in a whole plane can have very different values.", "The cut breaks 21.7 Hg–Hg (3.04 Å) and 10.8 Ni–Hg (2.63 Å) bonds per nm², for the two new faces together.", "The slab is bare and stoichiometric. A learned potential (PET-OMat) chose its cut and starting positions, from which r²SCAN relaxed it. A reconstruction may have been missed, and no other thickness was tried.", "The values leave out spin–orbit coupling."], "caution": "Some of these results are doubtful; see the notes after them.", "values": {"surface_energy_J_per_m2": 0.79, "work_function_eV": 3.97, "tensile_surface_stress_averaged_over_directions_N_per_m": -0.6, "outer_atoms_move_out_from_slab_middle_A": {"Hg": 0.18}}, "structure": {"cell": {"a": 6.075}, "sites": [["Ni", "2a", 0, 0, 0], ["Hg", "8c", 0.25, 0.25, 0.25]], "relaxed_in": "r²SCAN", "starting_structure": "a calculated one from the Materials Project", "slab": {"atoms": 25, "thickness_A": 15.2, "surface_cell": {"a": 6.07, "b": 6.07, "gamma": 90.0}}}, "ground_state": {"method": "r²SCAN", "program": "dft", "energy_above_hull_meV_per_atom": 0, "magnetic_order": "none"}, "notes_on_the_results": {"notes": ["Relaxing moves Hg atoms by up to 1.3 Å, so the values are of a face that has rearranged, and may no longer end as it was cut."]}, "run_times": {"this_property": ["The learned potential PET-OMat, first guess at the structure, which DFT may not use (5 atoms): 8 s on 4 vCPUs (AMD EPYC).", "The learned potential PET-OMat, screening and relaxations of candidate slabs, 3 runs (at most 112 atoms): from 34 s (1 face) to 2.5 min (7 faces) on 16 vCPUs, summing to 3.8 min.", "r²SCAN relaxation in a fixed cell, 4 runs (cell with vacuum): from 35 s (20 atoms, 49 k-points, 5 steps) to 91 s (30 atoms, 35 k-points, 6 steps) on 16 vCPUs (AMD EPYC), summing to 4.4 min.", "r²SCAN single point, 5 runs: from 40 s (20 atoms, 121 k-points, cell with vacuum) to 79 s (30 atoms, 77 k-points, cell with vacuum) on 16 vCPUs (AMD EPYC), summing to 4.7 min.", "r²SCAN single point, 2 runs (5 atoms): 48 s (1,782 k-points) and 52 s (1,936 k-points) on 4 vCPUs (AMD EPYC).", "Together these used 3.6 vCPU-hours.", "These runs were for 4 cuts of its faces together."]}}